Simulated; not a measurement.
{"formula": "Ca2MgWN4", "space_group": "Pmn2_1", "property": "electronic permittivity and Born charges", "method": {"name": "HSE06 perturbation theory, with the ions held, on the structure from r²SCAN", "program": "dft", "known_error": "In our tests of HSE06 on 19 crystals without moments, the electronic permittivity was typically 2% from the measured one, and at worst 35% too low."}, "notes": ["The indices and the reflectance, at normal incidence, hold well below the gap and above the vibrations, and the polarisability is by Clausius and Mossotti's relation. A single permittivity is a mean over directions, and the single index and the reflectance follow from the mean electronic permittivity. The principal indices are listed lowest first, and the birefringence is their spread.", "Tensors have x along a and y in the plane of a and b, and a Born tensor is that of the atom at its site's listed position, with a row for each direction of the field. An element's sites are numbered in the structure's order.", "The structure's stability wasn't tested in HSE06.", "The values leave out spin–orbit coupling.", "The remaining notes are on the crystal's structure and ground state.", "The gap in r²SCAN is typically 20 to 30% too narrow, by our tests."], "caution": "Some of these results are doubtful; see the notes after them.", "values": {"electronic_permittivity": 4.47, "refractive_index": 2.11, "principal_refractive_indices": [2.081, 2.123, 2.135], "birefringence": 0.054, "reflectance_below_the_gap": 0.128, "electronic_polarisability_Å3_per_formula_unit": 15.8, "electronic_permittivity_tensor": [[4.56, 0, 0], [0, 4.33, 0], [0, 0, 4.51]], "born_charges_e": [{"site": "Ca", "mean": 2.28, "tensor": [[2.01, 0.25, -0.06], [-0.24, 2.55, 0.12], [0.31, 0.3, 2.3]]}, {"site": "Mg", "mean": 2.13, "tensor": [[2.64, 0, 0], [0, 1.56, -0.1], [0, 0.46, 2.19]]}, {"site": "W", "mean": 3.25, "tensor": [[3.57, 0, 0], [0, 2.93, -0.24], [0, -0.21, 3.25]]}, {"site": "N1", "mean": -2.44, "tensor": [[-1.7, 0, 0], [0, -3.67, 0.75], [0, 0.94, -1.96]]}, {"site": "N2", "mean": -2.38, "tensor": [[-1.68, 0, 0], [0, -1.22, -0.14], [0, -0.03, -4.24]]}, {"site": "N3", "mean": -2.56, "tensor": [[-3.42, -1.22, -0.52], [-0.81, -2.35, -0.22], [-0.53, -0.32, -1.91]]}]}, "structure": {"cell": {"a": 7.071, "b": 6.418, "c": 5.427}, "sites": [["Ca", "4b", 0.2471, 0.1762, 0], ["Mg", "2a", 0, 0.3476, 0.4828], ["W", "2a", 0, 0.6616, 0.9754], ["N", "2a", 0, 0.3936, 0.104], ["N", "2a", 0, 0.6379, 0.6376], ["N", "4b", 0.2273, 0.8069, 0.0517]], "relaxed_in": "r²SCAN", "starting_structure": "a calculated one from the Alexandria database"}, "ground_state": {"method": "r²SCAN", "program": "dft", "energy_above_hull_meV_per_atom": 35, "magnetic_order": "none"}, "notes_on_the_results": {"notes": ["Those differ slightly, which adds to the error of any difference between the runs, and can by itself fail a check.", "The field's k-mesh was a little too coarse. So HSE06's response is corrected by two thirds of the change that r²SCAN shows from that mesh to a converged one, since HSE06's electronic permittivity changed by about that share in our tests. Uncorrected, the mean electronic permittivity is 4.42."]}, "run_times": {"this_property": ["HSE06 single point (16 atoms, 12 k-points): 10 s on 16 vCPUs (AMD EPYC).", "HSE06 DFPT permittivity and Born charges with their ground state (16 atoms, 12 k-points): 5.8 min on 16 vCPUs (AMD EPYC).", "r²SCAN DFPT permittivity and Born charges with their ground state (16 atoms, 12 k-points): 2.8 min on 4 vCPUs (Intel Xeon).", "r²SCAN DFPT permittivity and Born charges with their ground state (16 atoms, 48 k-points, further k-points of its own for the field's response): 16 s on 16 vCPUs (AMD EPYC).", "Together these used 1.8 vCPU-hours."]}}